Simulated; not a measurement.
{"series": "Interstitial Fe at the 30° Shockley partial in diamond-cubic elements", "what_changes": "the host", "about": "These values are gathered from the members' own records, and the series may have further members that aren't given here. A pair of members is compared in the methods that have both. The methods disagree on it if two put it in opposite orders, each by more than any stated margin, and it's otherwise too close to tell if one is within that margin. Signs are counted likewise. A percentage is null where the mean size is within the margin. Agreement between methods doesn't show that they're right.", "quantities": [{"quantity": "the binding energy at the best place found, with the Fermi level at mid-gap unless a note says otherwise, in eV (positive for attraction)", "methods_and_checks": ["Plane-wave PAW DFT, on periodic arrays of dislocations 1 to 4 nm apart. r²SCAN relaxed the structures, and the other methods are single points. This kind of calculation missed its small check against measurements. In Si, r²SCAN binds neutral O 44% and neutral B 90% more strongly than measured, and neutral Au 53% more weakly, though measurements average over sites. A weaker check of sites, mostly against images of nitride alloys, passed with 9 of 10: in eight cases in GaN, AlN and diamond (four from one experiment) r²SCAN puts the solute on the observed side of the core, as its size alone would, and in GaN it picks the dislocation that gathers more Al, but not the one that gathers more Mg. Binding energies in other hosts, and the charge levels, are unchecked."], "members": [{"member": "Si", "note": "Its charge is +1 at the core and +1 in the perfect crystal. Its record lists doubts.", "r²SCAN": 0.14, "HSE06": 0.11, "dielectric-dependent r²SCAN hybrid": 0.13}, {"member": "Ge", "note": "Its charge is −1 at the core and +1 in the perfect crystal. Its record lists doubts.", "r²SCAN": 0.46, "HSE06": 0.36, "dielectric-dependent r²SCAN hybrid": 0.44}], "agreement": {"margin": 0.03, "all methods": {"on_each_member's_sign": {"agree": 2, "disagree": 0}, "on_each_pair's_order": {"agree": 1, "disagree": 0}}, "HSE06 against r²SCAN": {"on_each_member's_sign": {"agree": 2, "disagree": 0}, "on_each_pair's_order": {"agree": 1, "disagree": 0}, "mean_difference": -0.065, "mean_absolute_difference_as_percent_of_the_mean_size": 21.7, "mean_absolute_difference_in_changes_between_members_as_percent_of_their_mean_size": 21.9}, "dielectric-dependent r²SCAN hybrid against r²SCAN": {"on_each_member's_sign": {"agree": 2, "disagree": 0}, "on_each_pair's_order": {"agree": 1, "disagree": 0}, "mean_difference": -0.015, "mean_absolute_difference_as_percent_of_the_mean_size": 5.0, "mean_absolute_difference_in_changes_between_members_as_percent_of_their_mean_size": 3.1}}}]}